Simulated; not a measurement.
{"formula": "As2Te3", "space_group": "C2/m", "property": "Bader charges", "method": {"name": "r²SCAN+rVV10, with Bader's analysis of the density", "program": "our DFT code", "known_error": "In our tests on over 100 crystals, our DFT code's and VASP's mean charges of an element differed by 0.01 e in the median, and by about 0.3 e at most, in perchlorates, where our DFT code's match a calculation with all the electrons."}, "notes": ["Sites are numbered by element in the order of the structure's list, and are given only where an element's atoms differ by 0.05 e or more.", "A Bader charge is not an oxidation state: in a salt it's usually smaller, and in an alloy it also counts how the atoms share the space.", "Our own script averages the atoms' charges, and gives any maximum of the density on a bond between two like atoms of a non-metal or metalloid to those atoms.", "The values leave out spin–orbit coupling.", "The remaining notes are on the crystal's structure and ground state.", "Without spin–orbit coupling, a narrow gap in r²SCAN+rVV10 of a compound of Sb, Te, Hg or Tl can be too wide as well as too narrow.", "With spin–orbit coupling a gap in r²SCAN+rVV10 is usually too narrow, so it needn't be nearer the real one than the gap without."], "values": {"mean_charges_e": {"As": 0.16, "Te": -0.11}, "charges_of_unlike_sites_e": {"As1": 0.1, "As2": 0.22}, "mean_basin_volumes_Å3": {"As": 21.7, "Te": 34.4}}, "structure": {"cell": {"a": 14.626, "b": 4.022, "c": 9.992, "beta": 94.76}, "sites": [["As", "4i", 0.1181, 0, 0.4388], ["As", "4i", 0.2951, 0, 0.8587], ["Te", "4i", 0.1284, 0, 0.9681], ["Te", "4i", 0.2787, 0, 0.336], ["Te", "4i", 0.4649, 0, 0.7119]], "relaxed_in": "r²SCAN+rVV10", "starting_structure": "a measured one from the Crystallography Open Database"}, "ground_state": {"method": "r²SCAN+rVV10", "program": "our DFT code", "energy_above_hull_meV_per_atom": 0, "magnetic_order": "none"}, "run_times": {"this_property": ["Our DFT code, r²SCAN+rVV10 single point with Bader charges (10 atoms, 120 k-points): 39 s on 4 vCPUs (Intel Xeon)."]}}